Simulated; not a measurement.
{"formula": "Co3IrGa4", "space_group": "I4/mmm", "property": "optical response and colour of a metal", "method": {"name": "r²SCAN", "program": "dft", "known_error": "In our tests on 21 metals, its reflectance near 633 nm missed the measured one by 4 percentage points in the median, but by 19 to 28 in copper, TiN and AuAl₂, and in an earlier test by 38 in VN."}, "notes": ["The spectrum is that of independent particles, without local fields or spin–orbit coupling. The free electrons' damping isn't calculated, but taken as 0.1 eV. The transitions between bands are smeared by 0.1 eV, and their lifetimes, which would smooth peaks and dips, are left out.", "A reflectance is a flat surface's at normal incidence, and the colour is that of its mirror reflection in daylight. They and ε are means over polarisations. The film is free-standing and has that mean ε, and the sunlight is AM1.5G. The sphere is far smaller than the wavelength, and a value for a range is a mean over photon energy.", "These are the figures of the magnetic order that is given, and can change much with that order. The plasma energy and colour can be far off if the moments are false.", "The lowest plasmon is taken as the first energy at which ε₁ rises through zero with an ε₂ under 2, or under 5 if that zero is sharp. The strongest peak of energy loss can lie far higher. Over 8 eV ε₁ often grazes zero, so the plasmon can be many eV wide, and another zero could have counted. Its energy hasn't been tested against measurement.", "The remaining notes are on the crystal's structure and ground state.", "r²SCAN puts the magnetic metals Cr, Fe and Co too low in energy beside many of their compounds, so one that has been made can seem unstable, most of all where that element is among its competing phases.", "r²SCAN can give a metal moments that are too large, or that the real one lacks, and can choose the wrong order."], "caution": "The crystal's structure or ground state is in some doubt; see the notes after the results.", "values": {"unscreened_plasma_energy_of_free_electrons_eV": 4.62, "least_unscreened_plasma_energy_over_polarisations_eV": 3.83, "polarisation_of_plasmon_and_onset": "across c", "lowest_plasmon_eV": 20.06, "interband_onset_eV": null, "reflectance_percent": {"450 nm": 42, "550 nm": 48, "633 nm": 51, "650 nm": 51}, "permittivity_at_633_nm": {"ε1": 0.2, "ε2": 17}, "interband_ε2": {"0.5 eV": 29, "0.75 eV": 20, "1 eV": 22, "1.25 eV": 25, "1.5 eV": 22, "2 eV": 16, "3 eV": 11, "5 eV": 7.5}, "colour_CIELAB": {"L*": 75, "a*": -1, "b*": 5, "C*": 5}, "sunlight_absorbed_by_an_opaque_piece_percent": 47, "daylight_through_a_10_nm_film_percent": 29, "width_of_hyperbolic_range_eV": 0.0, "absorption_of_a_small_sphere_in_water_um2_per_um3": {"400 to 700 nm": 17, "700 to 1350 nm": 6.1}, "mean_interband_ε2_from_800_to_2500_nm": 23}, "structure": {"cell": {"a": 4.145, "c": 11.49}, "sites": [["Co", "2a", 0, 0, 0], ["Co", "4e", 0, 0, 0.249], ["Ir", "2b", 0, 0, 0.5], ["Ga", "8g", 0, 0.5, 0.1307]], "relaxed_in": "r²SCAN", "starting_structure": "a calculated one from the Alexandria database"}, "ground_state": {"method": "r²SCAN", "program": "dft", "energy_above_hull_meV_per_atom": 33, "magnetic_order": "ferrimagnetic", "kind_of_order_is_decided_in_this_method": false}, "notes_on_the_results": {"notes": ["The free electrons' plasma energy is 4.62 eV (5.0 across c and 3.8 along c). The plasmon is given for light polarised across c, where the crystal conducts best. That polarisation's ε₁ first rises through zero at 1.58 eV, but with an ε₂ of 19 that is too damped to count as a plasmon. The lowest zero that is sharp, or has little loss, is the plasmon at 20.06 eV.", "Up to 8 eV, the mean ε₂ of the transitions between bands has local peaks of 25 at 1.2 eV and 16 at 6.8 eV. For light polarised across c, the ε₂ of the transitions between bands is already over 1 at 0.3 eV, the lowest energy that is looked at, so no onset is given. A clear window, in which it stays under 1 just above the plasmon, is looked for only where the plasmon lies under 5 eV.", "The absorption of a small sphere of it in water has no strong, clear peak between 0.5 and 5 eV. The sphere's plasmon needs ε₁ near −3.5 and a small ε₂.", "From 0.71 eV to 1.58 eV, ε₁ is negative for one polarisation and positive for another, and that is the widest of several such stretches. But to count as hyperbolic it has to be larger in size than ε₂ in both, and no such range is 0.05 eV wide. Within that stretch it comes nearest at 0.95 eV, where ε is −6.9 + 22i across c and 8.6 + 28i along c.", "The remaining notes are on the crystal's structure and ground state.", "The magnetic order is undecided, since the lowest states are too close to rank with confidence."]}, "run_times": {"this_property": ["r²SCAN single point with independent-particle optics (8 atoms, 864 k-points, 115 bands, k·p interpolation between the k-points, spin-polarised): 3.6 min on 4 vCPUs (AMD EPYC)."]}}